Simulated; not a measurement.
{"formula": "Hf3FeN", "space_group": "Cmcm", "property": "plasma frequency and Fermi velocity", "method": {"name": "r²SCAN", "program": "The DFT code and BoltzTraP2 26.3.1", "known_error": "In our tests on 28 metals, its plasma frequencies missed the measured ones by 13% in the median and were mostly too high, most of all in the magnets Fe and FeSn, at 1.7 and 2.6 times the measured."}, "notes": ["BoltzTraP2 interpolated the bands from 238 irreducible k-points. The sums over the Fermi surface are at 300 K, without spin–orbit coupling. The plasma frequency is Drude's, unscreened. All electrons are taken to have one mean free path λ, which isn't calculated. Correlations that make electrons heavier are left out.", "These are the figures of the magnetic order that is given, and can change much with that order.", "The remaining notes are on the crystal's structure and ground state.", "r²SCAN can give a metal moments that are too large, or that the real one lacks, and can choose the wrong order."], "values": {"plasma_frequency_eV": 2.14, "rms_fermi_velocity_1e5_m_per_s": 2.2, "resistivity_times_mean_free_path_1e-16_ohm_m2": 25.8, "lowest_plasma_frequency_eV": 1.44, "highest_plasma_frequency_eV": 2.97, "resistivity_times_mean_free_path_along_best_axis_1e-16_ohm_m2": 14.2, "resistivity_times_mean_free_path_along_worst_axis_1e-16_ohm_m2": 50.3}, "structure": {"cell": {"a": 3.265, "b": 11.15, "c": 8.572}, "sites": [["Hf", "4c", 0, 0.0616, 0.25], ["Hf", "8f", 0, 0.3657, 0.0616], ["Fe", "4c", 0, 0.7428, 0.25], ["N", "4a", 0, 0, 0]], "relaxed_in": "r²SCAN", "starting_structure": "a calculated one, made by putting other elements into a structure from the Materials Project or the Crystallography Open Database and relaxing it with the learned potential PET-OMat"}, "ground_state": {"method": "r²SCAN", "program": "dft", "energy_above_hull_meV_per_atom": 32, "magnetic_order": "antiferromagnetic"}, "notes_on_the_results": {"notes": ["The plasma frequency is 2.97 eV along a, 1.69 along b and 1.44 along c, with a root mean square of 2.14. On their own k-mesh, these sums have 0.56 states per eV and atom at the Fermi level.", "The resistivity times λ is 14.2 × 10⁻¹⁶ Ω m² along a, 38.3 along b and 50.3 along c, with a harmonic mean of 25.8."]}, "run_times": {"this_property": ["r²SCAN single point with band energies, 3 runs (10 atoms, 600 k-points, spin-polarised): from 49 s (bands at 96 k-points) to 99 s (bands at 320 k-points) on 16 vCPUs (AMD EPYC), summing to 3.5 min.", "BoltzTraP2, band interpolation and Boltzmann transport, 2 runs (10 atoms, 14 bands): 4 s (96 irreducible k-points) and 5 s (238 irreducible k-points) on 4 vCPUs (AMD EPYC).", "Together these used 56 vCPU-minutes."]}}